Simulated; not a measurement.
{"formula": "Y2AuSn", "space_group": "Amm2", "property": "Bader charges", "method": {"name": "r²SCAN, with Bader's analysis of the density", "program": "our DFT code", "known_error": "In our tests on over 100 crystals, our DFT code's and VASP's mean charges of an element differed by 0.01 e in the median, and by about 0.3 e at most, in perchlorates, where our DFT code's match a calculation with all the electrons."}, "notes": ["Sites are numbered by element in the order of the structure's list, and are given only where an element's atoms differ by 0.05 e or more.", "A Bader charge is not an oxidation state: in a salt it's usually smaller, and in an alloy it also counts how the atoms share the space.", "Our own script averages the atoms' charges, and gives any maximum of the density on a bond between two like atoms of a non-metal or metalloid to those atoms.", "Electrons between the atoms, as in an electride, count as an atom's unless the density has a maximum there.", "The values leave out spin–orbit coupling."], "values": {"mean_charges_e": {"Y": 1.71, "Au": -1.88, "Sn": -1.54}, "charges_of_unlike_sites_e": {"Y1": 1.67, "Y2": 1.75}, "mean_basin_volumes_Å3": {"Y": 17.1, "Au": 34.6, "Sn": 35.4}}, "structure": {"cell": {"a": 4.394, "b": 4.221, "c": 11.234}, "sites": [["Y", "2a", 0, 0, 0], ["Y", "2b", 0.5, 0, 0.2804], ["Au", "2a", 0, 0, 0.7341], ["Sn", "2b", 0.5, 0, 0.562]], "relaxed_in": "r²SCAN", "starting_structure": "a calculated one from the Open Quantum Materials Database"}, "ground_state": {"method": "r²SCAN", "program": "our DFT code", "energy_above_hull_meV_per_atom": 17, "magnetic_order": "none"}, "run_times": {"this_property": ["Our DFT code, r²SCAN single point with Bader charges (4 atoms, 2,112 k-points): 47 s on 4 vCPUs (AMD EPYC)."]}}